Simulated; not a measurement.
{"property": "adsorption energy", "adsorbate": "TaF5", "adsorbate_name": "tantalum pentafluoride", "adsorbate_formula": "F5Ta", "surface": "bare CoSi₂(111), ending in a Si–Co–Si trilayer", "series": ["Adsorption of compounds of Ta on bare CoSi₂(111), ending in a Si–Co–Si trilayer, changing the ligands", "Adsorption of TaF5 on bare silicides and aluminides, changing the compound"], "definition": "The energy of the slab with one adsorbate, less those of the relaxed clean slab and the free adsorbate, so that a negative one means binding. It has no zero-point, thermal or spin–orbit term.", "method": "Plane-wave PAW DFT, with a dipole correction and Gaussian smearing of 0.2 eV, extrapolated to none. r²SCAN+rVV10 relaxed the slabs at a cutoff of 570 eV with a shifted 3×3 mesh. rev-vdW-DF2 and vdW-DF2 each relaxed the lowest structure and its references again, with no search of its own (so a looser form may be lower in it) and with the slab scaled to its own lattice, at 510 eV (570 for vdW-DF2). The free adsorbate is in a box, at Γ with 0.01 eV of smearing. The DFT code's cutoffs are the middle of a smooth edge, and its single points have its search for lower electronic states. The slab's runs have no spin.", "slab": "The slab was cut from the bulk crystal, with 3 Si–Co–Si trilayers. The lowest is held at the bulk's places. Its cell has 54 Si and 27 Co, and one adsorbate on one side, which is 0.91 per nm².", "search": "The learned potential PET-MAD with D3 and another learned potential proposed poses from 208 starts and 48 further moves. DFT took a few steps in 5 trials, and went on to relax 2. The search was for the whole molecule, and didn't look for its reactions, whose products may lie much lower. Starts were put in contact, so a barrier may lie between the gas and a structure here.", "known_errors": "This sort of face wasn't checked against measurements. On others r²SCAN+rVV10 mostly bound small adsorbates too strongly, with mean errors of 23% for atoms, radicals and CO on bare metals, 31% for other molecules there and 41% on bare conducting compounds. Against the RPA on its own structures, on Cu, Ru, Mo and TiN, r²SCAN+rVV10 bound molecules more strongly by 0.42 eV on average (44%, in 38 cases), and atoms and radicals by 0.45 eV (12%, in 17). rev-vdW-DF2 did so by 21% and 13%. In 70 random cases, two searches that were at least as thorough as this one differed by over 0.05 eV in five (by up to 1.2 eV, or about 50%), and in a sixth only one of them found a minimum with the molecule whole. So a lower structure is missed in a few per cent or more. In 25 cases, 1.3 to 2 times the area moved the energy by 0.02 eV on average (1%), and 0.19 at most. On ten metallic faces two more held layers moved CO's and O's energies by 0.06 eV on average (2%), and by 0.13 at most.", "notes": ["The energies count from a single molecule, but its vapour can be largely dimers or larger clusters, from which it would bind less strongly."], "doubts": ["Some of these results are doubtful; see the notes after them."], "adsorption_energy_eV": {"r²SCAN+rVV10": -1.6, "rev-vdW-DF2": null, "vdW-DF2": null}, "why_null": {"rev-vdW-DF2": "It didn't keep this form in that functional. It is split into F4Ta (bonded to the surface's Co and Si) and F (bonded to the surface's Si). Within the adsorbate 1 Ta–F bond opened.", "vdW-DF2": "It didn't keep this form in that functional. It is split into F3Ta (bonded to the surface's Co) and 2 × F (bonded to the surface's Si). Within the adsorbate 2 Ta–F bonds opened."}, "in_r²SCAN+rVV10": {"geometry": {"about": "A bond here is a distance within 0.4 Å of the sum of two covalent radii, or 0.3 Å with H.", "binding": "Its Ta is bonded to 1 Co and 1 Si of the surface; 2 of its F are each bonded to 1 Si of the surface.", "bonds_to_the_surface": {"adsorbate Ta (which had bonds to 5 F) to surface Co": {"ang": [2.48], "bond_index_ICOBI": [0.72]}, "adsorbate F (which had bonds to 1 Ta) to surface Si": {"ang": [1.69, 1.69], "bond_index_ICOBI": [0.47, 0.47]}, "adsorbate Ta (which had bonds to 5 F) to surface Si": {"ang": [3.11], "bond_index_ICOBI": [0.22]}}, "height_of_its_lowest_F_over_the_outermost_Si_ang": 1.69, "its_most_changed_bonds_free_and_adsorbed_ang": {"Ta–F": [[1.842, 2.309], [1.877, 2.307], [1.877, 1.846], [1.842, 1.856]]}, "largest_move_in_the_slab_but_for_H_ang": {"Co": 0.25}, "shortest_distance_to_its_periodic_images_ang": 7.26}, "parts_of_the_energy_eV": {"straining_the_slab": 0.27, "straining_the_adsorbate": 5.34, "joining_the_two_in_those_shapes": -7.21}, "rVV10's_term_within_the_whole_eV": -0.42, "bader_charges_e": {"net_on_the_adsorbate's_atoms": -1.0, "at_its_closest_bonds_before_and_after": {"surface Co": [-1.02, -1.22], "adsorbate F (which had bonds to 1 Ta)": [-0.63, -0.87], "adsorbate Ta (which had bonds to 5 F)": [3.2, 2.65], "surface Si": [0.41, 1.09]}}, "dipole_of_the_free_adsorbate_debye": 0.01, "work_function_clean_and_covered_eV": [5.33, 5.46], "d_band_centre_of_the_clean_site_from_the_fermi_level_eV": {"Co": -1.28}, "vibrations": {"about": "Harmonic and unscaled. The slab is fixed but for atoms bonded to the adsorbate (unless 6.5 or more times as heavy as their partner), so some modes are partly the slab's. The zero-point change is with all of it fixed. The adsorbed list has only modes with over 12% of their kinetic energy on the adsorbate, so it may lack the Co–Ta and Si–Ta stretching against the surface, in which mostly the slab's lighter atom moves. Modes against the surface are rough, and those under 100 cm⁻¹ aren't listed.", "free_per_cm": [738, 713, 711, 660, 649, 280, 279, 237, 204, 203, 104, 102], "adsorbed_per_cm": [701, 686, 683, 668, 657, 309, 306, 285, 283, 261, 248, 242, 225, 203, 180, 168, 153, 149, 126], "change_of_zero_point_energy_on_adsorption_eV": 0.02}, "other_relaxed_structures": [{"binding": "Its Ta is bonded to 1 Co of the surface; 1 of its F is bonded to 1 Si of the surface.", "closest_bonds": ["adsorbate Ta (which had bonds to 5 F) to surface Co, 2.75 Å", "adsorbate F (which had bonds to 1 Ta) to surface Si, 1.70 Å"], "energy_from_the_same_zero_eV": -1.07}], "structure": {"about": "In Å, from the slab's nearest atom, with z along the outward normal.", "cell_ang": [[11.259, 0.0, 0.0], [-5.629, 9.75, 0.0], [0.0, 0.0, 29.0]], "adsorbate": ["Ta 1.94 0.98 2.10", "F 1.93 -0.60 3.07", "F 3.94 -0.10 1.69", "F -0.06 -0.10 1.68", "F 0.62 2.10 2.75", "F 3.25 2.10 2.75"], "nearest_atoms_of_the_slab": ["Si 0.00 0.00 0.00", "Si 3.88 0.00 0.01", "Co 1.94 1.10 -0.37", "Si 1.94 3.32 0.05", "Co 0.06 -2.15 -0.76", "Co 3.82 -2.15 -0.76", "Co -1.81 1.12 -0.75", "Co 5.69 1.12 -0.74", "Si -1.83 -1.07 -1.41", "Si 5.72 -1.07 -1.41", "Si 1.94 -1.03 -1.35", "Si 0.10 2.19 -1.39", "Si 3.79 2.19 -1.39", "Si -1.82 3.27 0.00", "Si 5.69 3.27 0.00"]}}, "orbital_levels_from_the_vacuum_eV": {"about": "An empty level within 1.2 eV of the vacuum is left out.", "r²SCAN+rVV10": {"free_adsorbate": {"highest_filled": -10.66, "lowest_empty": -3.19}}}, "notes_on_the_results": {"doubts": ["It counts as whole, but has 2 Ta–F bonds stretched by over 18%, and so has gone part of the way to a reaction."]}, "runs_below": "They are those on the slab with its adsorbate, and any that ran out of memory. The references' had like inputs, and are left out with their warnings. The first steps were stopped after six on purpose, which the DFT code can call a failure.", "run_times": ["relaxations with a learned potential, and not DFT (87 atoms): 18 s on one shared H100.", "search for poses with the learned potential PET-MAD-S 1.6.0 and D3 (87 atoms): 921 s on 16 vCPUs (Intel Xeon).", "r²SCAN+rVV10 first steps from several poses in the DFT code, 2 runs (87 atoms): 471 to 1,538 s each on 8 vCPUs (Intel Xeon).", "r²SCAN+rVV10 forces at displaced structures, for vibrations, in the DFT code (87 atoms): 12,475 s on 8 vCPUs (Intel Xeon).", "r²SCAN+rVV10 single point, 2 runs (87 atoms): 501 to 717 s each on 8 vCPUs (AMD EPYC).", "rev-vdW-DF2 relaxation (87 atoms): 480 s on 8 vCPUs (Intel Xeon).", "rev-vdW-DF2 single point (87 atoms): 81 s on 8 vCPUs (AMD EPYC).", "vdW-DF2 relaxation (87 atoms): 625 s on 8 vCPUs (Intel Xeon).", "vdW-DF2 single point (87 atoms): 311 s on 8 vCPUs (Intel Xeon)."]}